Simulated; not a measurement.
{"formula": "WMo3Te6Se2", "space_group": "P-6m2", "property": "Seebeck coefficient against doping and temperature", "of": {"carriers": "holes"}, "method": {"name": "Boltzmann equation at a constant relaxation time, on HSE06's bands with spin–orbit coupling, as our own script fitted them to its levels and r²SCAN's", "program": "The DFT code and BoltzTraP2 26.3.1", "known_error": "In our tests on 16 doped crystals with gaps under 1 eV in r²SCAN, it missed 66 measured coefficients by 20 μV/K in the median, and nine in ten by under 70."}, "notes": ["BoltzTraP2 interpolated the bands from 46 k-points that symmetry leaves distinct, and misses further points near the edges by about 2 meV.", "The undoped values hang on the gap, and the coefficient above all on the assumption that electrons and holes have the same relaxation time. At 300 K they hold only for a perfect crystal, since a real one's defects can outnumber so few carriers. At 300 K the coefficient can be tens of μV/K off, since the sums count no state over 18 kT from the Fermi level.", "Each mass is that of one parabolic band with as many holes and the same conductivity or Seebeck coefficient. Those are of the holes alone, and count the undoped crystal's own among them.", "While one sign of carrier conducts, the coefficient depends on how the relaxation time changes with energy, and not on its length. The second set of values has scattering in proportion to the density of states, which in doped crystals missed measurements by more, nearly always falling short, and sometimes had the wrong sign.", "Doping only moves the Fermi level in the static crystal's bands, which is crude at 10²¹ per cm³. Phonon drag and polarons are left out, and whether the crystal can be so doped or so heated isn't calculated.", "The remaining notes are on the crystal's structure and ground state.", "Without spin–orbit coupling, a narrow gap in r²SCAN+rVV10 of a compound of Sb, Te, Hg or Tl can be too wide as well as too narrow."], "caution": "Some of these results are doubtful; see the notes after them.", "structure": {"cell": {"a": 3.474, "c": 27.917}, "sites": [["W", "1a", 0, 0, 0], ["Mo", "1b", 0, 0, 0.5], ["Mo", "2h", "1/3", "2/3", 0.2434], ["Te", "2g", 0, 0, 0.1783], ["Te", "2g", 0, 0, 0.3086], ["Te", "2h", "1/3", "2/3", 0.4348], ["Se", "2h", "1/3", "2/3", 0.0576]], "relaxed_in": "r²SCAN+rVV10", "starting_structure": "a calculated one from the Alexandria database"}, "values": {"seebeck_coefficient_microvolt_per_K": null}, "ground_state": {"method": "r²SCAN+rVV10", "program": "dft", "energy_above_hull_meV_per_atom": 27, "magnetic_order": "none"}, "notes_on_the_results": {"notes": ["The interpolation puts a band edge 46 meV beyond every calculated level, which is more than our check allows. So the figures are only a guide, and aren't counted as this crystal's values.", "The bands are r²SCAN's, corrected by a fit to HSE06's own levels at 35 k-points. Near the edges the fit misses a point that is left out of it by about 3 meV, on average.", "The bands have a gap of 0.63 eV, against a gap of 0.47 eV in r²SCAN with spin–orbit coupling. HSE06 was made self-consistent on a thin k-mesh, which can widen a narrow gap by about 0.05 eV.", "Within 0.3 eV of their top, the valence bands have maxima at K (2 valleys), at H (2 valleys, in one spin–orbit branch, 0.03 eV lower), at Γ (one valley, 0.10 eV lower) and at A (one valley, 0.23 eV lower). Valleys with a barrier of under 15 meV between them count as one. Where the coupling parts the spins, a valley that is named for a point may lie beside it.", "In so long a cell, one of the valleys that are listed at Γ and A may be only another's fold along c.", "The undoped crystal's own electrons and holes change the coefficient by 10 μV/K or more up to 10¹⁸ per cm³ at 600 K and up to 10¹⁹ at 900 K, and the second set's often at heavier doping and lower temperature too. Those values, of which some even have their sign reversed, hang on the gap, and on giving electrons and holes the same relaxation time.", "The values without an axis are for grains of all orientations side by side. It can conduct under 5% as well along c as it does at best, so the coefficient there is of little use, and a few carriers of the other sign can set it.", "The highest power factor is sought among the dopings of 10¹⁷ to 10²¹ per cm³ that give the coefficient the carriers' own sign, and leave the Fermi level within 0.5 eV of the gap. At 900 K it is still rising at one of those limits."]}, "run_times": {"this_property": ["r²SCAN single point, 2 runs (12 atoms): 7 s (49 k-points) and 15 s (242 k-points) on 4 vCPUs (AMD EPYC).", "r²SCAN single point with band energies (12 atoms, 162 k-points, bands at 61 k-points): 15 s on 16 vCPUs (AMD EPYC).", "r²SCAN single point with band energies (12 atoms, 162 k-points, bands at 4 k-points): 19 s on 4 vCPUs (AMD EPYC).", "r²SCAN+SOC single point with band energies, 3 runs (12 atoms, 162 k-points): from 18 s (bands at 5 k-points) to 36 s (bands at 46 k-points) on 16 vCPUs (AMD EPYC), summing to 88 s.", "Gaussian-process model of a hybrid's correction to the bands, 3 runs: 1 s each on 4 vCPUs, summing to 3 s.", "HSE06+SOC single point with band energies, 5 runs (12 atoms, 25 k-points, bands at 6 k-points, light settings): 2.3 to 7.7 min each on 32 vCPUs (Intel Xeon), summing to 19 min.", "BoltzTraP2, band interpolation and Boltzmann transport (12 atoms, 26 bands, 46 irreducible k-points): 6 s on 4 vCPUs (AMD EPYC).", "BoltzTraP2, band interpolation and search for valleys (12 atoms, 26 bands, 46 irreducible k-points): 2 s on 4 vCPUs (AMD EPYC).", "Together these used 11 vCPU-hours."]}}